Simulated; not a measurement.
{"formula": "ZrGa3", "space_group": "I4/mmm", "property": "relaxed structure and formation energy", "method": {"name": "r²SCAN", "program": "dft", "known_error": "On alloys and other crystals with few anions or none in our tests, it missed measured formation enthalpies by 0.05 eV per atom and volumes by 1.5% on average. Its competing phases and elements may have used one too. Put on one zero, their energies agreed within 0.13 meV per atom in nine of ten, but about one magnetic run in fifty ended in another state."}, "notes": ["A learned potential took the relaxation's first steps, and DFT finished it. No distortion of lower symmetry was looked for, except any that an order of spins or orbitals brings, so the crystal may be unstable against one.", "The hull is built from a list of measured and predicted phases of these elements, in the same method. Most of those were relaxed by a learned potential and then loosely by DFT, which in a few left the potential's cell as it was.", "In our tests the cohesive energies of 22 transition metals missed by 0.4 eV per atom on average, and a compound carries its elements' errors in proportion.", "The states at the Fermi level are averaged over about 0.1 eV.", "A label such as Ga1 counts that element's sites, in the structure's order.", "The formation energy is relative to ω-Zr (lower in r²SCAN than its usual form) and α-Ga.", "The relaxed crystal is itself among the listed phases, one from the Materials Project."], "structure": {"cell": {"a": 3.883, "c": 9.12}, "sites": [["Zr", "2a", 0, 0, 0], ["Ga", "2b", 0, 0, 0.5], ["Ga", "4d", 0, 0.5, 0.25]], "relaxed_in": "r²SCAN", "before_relaxation": {"source": "a calculated one from the Materials Project", "space_group": "I4/mmm", "cell": {"a": 3.886, "c": 9.101}, "sites": [["Zr", "2a", 0, 0, 0], ["Ga", "2b", 0, 0, 0.5], ["Ga", "4d", 0, 0.5, 0.25]]}}, "values": {"formation_energy_eV_per_atom": -0.509, "energy_above_hull_meV_per_atom": 12, "cohesive_energy_eV_per_atom": 4.06, "band_gap_eV": 0.0, "states_at_fermi_level_per_eV_per_atom": 0.26, "unenhanced_sommerfeld_coefficient_mJ_per_K2_per_mol_of_atoms": 0.61, "density_g_per_cm3": 7.25, "volume_Å3_per_atom": 17.19, "magnetic_order": "none", "dimensions_of_bonding": 3, "is_polar": false, "nearest_neighbours_Å": {"Ga–Ga": 2.75, "Zr–Ga": 2.75}, "neighbours": {"Zr": "12 Ga (4 at 2.75 and 8 at 2.99 Å) [cuboctahedron]", "Ga1": "4 Zr at 2.75 Å and 8 Ga at 2.99 Å [cuboctahedron]", "Ga2": "8 Ga (4 at 2.75 and 4 at 2.99 Å) and 4 Zr at 2.99 Å [cuboctahedron]"}, "shortest_distances_of_other_pairs_Å": {"Zr–Zr": 3.88}, "lowest_mixture_of_other_formulas": [{"formula": "ZrGa2", "space_group": "Imma", "share_of_atoms": 0.75, "formation_energy_eV_per_atom": -0.642, "structure_is_from": "our own calculations"}, {"formula": "Ga", "share_of_atoms": 0.25}], "energy_above_that_mixture_meV_per_atom": -28}, "measured": ["Measured on ZrGa3 (tetragonal, I4/mmm): Sommerfeld coefficient 0.625 mJ/(K²·mol of atoms).", "Measured: volume 17.21 Å³/atom (diffraction)."], "notes_on_the_results": {"notes": ["The crystal lies 12 meV per atom above another structure of this formula, one from the Materials Project in space group I4/mmm too but with its atoms arranged differently. That structure has a formation energy of −0.521 eV per atom and 17.0 Å³ per atom, and is listed with 8 atoms in its primitive cell. On its own mesh of k-points, that structure's gap is zero in r²SCAN.", "The ZrGa₂ in the mixture lies 26 meV per atom below a measured form, which is in space group Cmmm (COD 1522709).", "No moments survive from a start with parallel spins."]}, "run_times": {"relaxation_and_ground_state": ["r²SCAN single point, 3 runs (4 atoms): from 5 s (512 k-points, light settings) to 8 s (128 k-points, spin-polarised) on 4 vCPUs (AMD EPYC), summing to 20 s.", "r²SCAN relaxation (4 atoms, 512 k-points, 6 steps): 11 s on 4 vCPUs (AMD EPYC).", "r²SCAN relaxation (4 atoms, 3,200 k-points, 4 steps): 8 s on 16 vCPUs (AMD EPYC).", "r²SCAN single point with band energies (4 atoms, 600 k-points, bands at 278 k-points): 6 s on 4 vCPUs (AMD EPYC).", "Together these used 4.6 vCPU-minutes."]}}